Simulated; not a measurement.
{"formula": "Ba2Mg4SnGe3", "space_group": "P-4m2", "property": "orbital make-up of the electronic states", "method": {"name": "r²SCAN, with Löwdin's projections of the states", "program": "our DFT code", "known_error": "In our tests on 61 crystals, our DFT code and VASP agreed within 0.05 eV on a centre and 1 point on a share nine times in ten, but another choice of orbitals often changes a share by 10 to 60% of itself, and typically moves a centre by 0.1 eV, or by 0.3 for an early metal's d and 0.7 for a metal's p."}, "notes": ["Our DFT code projects the states on free atoms' orbitals, made orthogonal by Löwdin's method, and our own script averages over energy, so counts and shares are approximate.", "A shell's centre is the mean energy of the middle 80% of its filled states, over all its element's atoms, and its marks are the means around their 10% and 90% points. Its count includes its share of the bonds, so a formally empty shell has one too.", "Energies are from the Fermi level, and states are counted down to −17 eV. A shell may have gaps between its marks, so its centre is a mean and needn't be a level. Weight in a distant band can pull a mark far out, and the centre too.", "Densities of states are of both spins, and are converged to about 5%, except beside narrow peaks and in dips. Those at the Fermi level are averaged over about 0.1 eV, so beside a steep edge they take in its tail.", "The rest of the states lies in shells that aren't named, such as most elements' outer s, or in no orbital, as between the atoms. Most metals' empty p shells aren't projected on, so their neighbours' counts and shares take in part of that weight.", "The empty d shell of Ba is projected on for the shares, and not for the counts.", "The d shell of Ba is wide enough to take in part of the neighbours' states, so its weight at the Fermi level can be too high.", "These states are calculated without spin–orbit coupling, which would split Ba 5p and Sn 5p."], "values": {"filled_shells": {"Ba 5p": {"electrons_per_atom": 6.0, "centre_eV": -13.72, "lower_mark_eV": -13.8, "upper_mark_eV": -13.5}, "Sn 5s": {"electrons_per_atom": 1.7, "centre_eV": -7.21, "lower_mark_eV": -9.3, "upper_mark_eV": -3.3}, "Sn 5p": {"electrons_per_atom": 3.5, "centre_eV": -2.22, "lower_mark_eV": -5.7, "upper_mark_eV": -0.7}, "Ge 4s": {"electrons_per_atom": 1.7, "centre_eV": -8.04, "lower_mark_eV": -9.1, "upper_mark_eV": -4.8}, "Ge 4p": {"electrons_per_atom": 4.1, "centre_eV": -1.82, "lower_mark_eV": -3.8, "upper_mark_eV": -0.6}}, "states_at_the_fermi_level_per_eV_per_atom": 0.2, "mean_states_per_eV_per_atom_in_ranges_from_the_fermi_level": {"−1.5 to 0 eV": 0.56, "−0.3 to 0 eV": 0.17, "0 to 0.3 eV": 0.16, "0 to 1.5 eV": 0.19}, "shares_at_the_fermi_level_percent": {"Ge 4p": 59, "Sn 5p": 19, "Ba 5d": 11, "Ge 4s": 3, "Sn 5s": 2, "the rest": 6}, "states_at_the_fermi_level_per_eV_per_atom_of_its_element": {"Ba 5d": 0.11, "Sn 5s": 0.038, "Sn 5p": 0.37, "Ge 4s": 0.021, "Ge 4p": 0.39}}, "structure": {"cell": {"a": 4.717, "c": 11.554}, "sites": [["Ba", "2g", 0, 0.5, 0.2456], ["Mg", "1a", 0, 0, 0], ["Mg", "1b", 0.5, 0.5, 0], ["Mg", "2g", 0, 0.5, 0.6408], ["Sn", "1c", 0.5, 0.5, 0.5], ["Ge", "1d", 0, 0, 0.5], ["Ge", "2g", 0, 0.5, 0.8705]], "relaxed_in": "r²SCAN", "starting_structure": "a calculated one from the Alexandria database"}, "ground_state": {"method": "r²SCAN", "program": "our DFT code", "energy_above_hull_meV_per_atom": 29, "magnetic_order": "none"}, "notes_on_the_results": {"notes": ["Within 1.5 eV of the Fermi level the density of states, per eV and atom and averaged over about 0.1 eV, is highest (0.96) at −1.30 eV. It stays above half of that from −1.78 to −0.58 eV, which reaches beyond those 1.5 eV. Within 1.5 eV of the Fermi level it is lowest (0.096) at +0.60 eV."]}, "run_times": {"this_property": ["Our DFT code, r²SCAN single point with density of states, 2 runs (10 atoms, 192 k-points, 1,176-point k-mesh for the density of states): 24 to 42 s each on 16 vCPUs (AMD EPYC).", "Of these, the runs added for the analysis of the shells (methods run: r²SCAN) used 11 vCPU-minutes.", "Of these, the runs added for the analysis of the Fermi level (methods run: r²SCAN) used 6.4 vCPU-minutes.", "A calculation may also rest on runs that weren't added for it."]}}